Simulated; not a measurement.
{"formula": "Rb2HfO2(OH)2", "space_group": "C2/m", "property": "electric field gradients and quadrupole couplings", "method": {"name": "r²SCAN", "program": "dft", "known_error": "In our tests on 74 crystals, 83 quadrupole couplings of various elements lay typically 10% from the measured ones, and within 25% four times in five, though small ones can be far off."}, "notes": ["The gradients are for atoms at rest. Vzz is the tensor's principal value of largest size. A coupling is the size of eQVzz/h, for the isotope's tabulated quadrupole moment Q (Stone, IAEA, INDC(NDS)-0833, 2021). A site's number counts its element's sites in the structure's order.", "Spin–orbit coupling is left out, which can move the gradients at and beside Hf. In our tests it moved some heavy elements' by next to nothing, and Bi's in Bi₂Se₃ by over half.", "Our tests had no ²H. Where water or a CH₃, NH₃ or NH₄ group turns, a measured coupling is an average, and can be far smaller.", "The remaining notes are on the crystal's structure and ground state.", "The gap in r²SCAN is typically 20 to 30% too narrow, by our tests."], "values": {"sites": {"Rb": {"Vzz_1e21_V_per_m2": 6.31, "asymmetry": 0.22, "Vzz_axis": "at 65° to the line to its nearest atom, an H", "isotope": "87Rb", "quadrupole_coupling_size_MHz": 20.4, "highest_NQR_line_MHz": 10.3}, "Hf": {"Vzz_1e21_V_per_m2": -24.7, "asymmetry": 0.67, "isotope": "177Hf", "quadrupole_coupling_size_MHz": 2013, "highest_NQR_line_MHz": 411}, "O1": {"Vzz_1e21_V_per_m2": -1.02, "asymmetry": 0.27, "isotope": "17O", "quadrupole_coupling_size_MHz": 0.63, "highest_NQR_line_MHz": 0.186}, "O2": {"Vzz_1e21_V_per_m2": 12.9, "asymmetry": 0.17, "isotope": "17O", "quadrupole_coupling_size_MHz": 8.0, "highest_NQR_line_MHz": 2.39}, "H": {"Vzz_1e21_V_per_m2": 4.31, "asymmetry": 0.06, "isotope": "2H", "quadrupole_coupling_size_MHz": 0.298, "highest_NQR_line_MHz": 0.228}}}, "structure": {"cell": {"a": 13.521, "b": 6.183, "c": 3.179, "beta": 101.84}, "sites": [["Rb", "4i", 0.363, 0, 0.9086], ["Hf", "2a", 0, 0, 0], ["O", "4h", 0, 0.2184, 0.5], ["O", "4i", 0.1637, 0, 0.1646], ["H", "4i", 0.1712, 0, 0.4736]], "relaxed_in": "r²SCAN", "starting_structure": "a calculated one from the Alexandria database"}, "ground_state": {"method": "r²SCAN", "program": "dft", "energy_above_hull_meV_per_atom": 37, "magnetic_order": "none"}, "run_times": {"this_property": ["r²SCAN single point with electric field gradients (9 atoms, 288 k-points): 28 s on 4 vCPUs (Intel Xeon)."]}}